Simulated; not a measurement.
{"formula": "Rb2Sm2ZrSe6", "space_group": "C2/m", "property": "band gap", "method": {"name": "HSE06, without phonons or spin–orbit coupling", "program": "our DFT code", "known_error": "In our tests on six semiconductors with 4f electrons in the core, HSE06's gap was narrower than the measured one, mostly an edge of absorption, by 0.35 eV on average and by up to 0.6."}, "notes": ["Real 4f levels can lie within the gap, and absorb light below it.", "Coordinates of k are in the reciprocal axes of the conventional cell.", "The remaining notes are on the crystal's structure and ground state.", "Sm is calculated as trivalent, with its 4f electrons held in the core, so their moment and levels are left out. Its PAW file is pslibrary's, regenerated with an added f projector that was set by agreement with VASP.", "Sm's empty 4f level may really lie below the conduction band, and narrow the gap."], "structure": {"cell": {"a": 7.153, "b": 12.296, "c": 8.41, "beta": 107.07}, "sites": [["Rb", "4g", 0, 0.1719, 0], ["Sm", "4h", 0, 0.3333, 0.5], ["Zr", "2c", 0, 0, 0.5], ["Se", "4i", 0.2452, 0, 0.3061], ["Se", "8j", 0.225, 0.1561, 0.6953]], "relaxed_in": "r²SCAN+rVV10", "starting_structure": "a calculated one from the Alexandria database"}, "values": {"band_gap_eV": 2.22, "gap_type": "indirect", "valence_top_at": "Γ", "conduction_bottom_at": "zone-boundary point k = (0, 1, 0)", "least_direct_gap_eV": 2.63, "least_direct_gap_at": "zone-boundary point k = (0, 1, 0)"}, "ground_state": {"method": "r²SCAN+rVV10", "program": "our DFT code", "energy_above_hull_meV_per_atom": 13, "band_gap_eV": 1.75, "magnetic_order_without_4f_moments": "none"}, "run_times": {"this_property": ["Our DFT code, HSE06 single point with band energies (11 atoms, 30 k-points, bands at 5 k-points): 1.9 min on 16 vCPUs (AMD EPYC)."]}}